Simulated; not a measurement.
{"formula": "NaAu(IO3)4", "space_group": "P1", "property": "relaxed structure and formation energy", "method": {"name": "r²SCAN", "program": "dft", "known_error": "On oxides and halides in our tests, it missed measured formation enthalpies by 0.07 eV per atom and volumes by 1% on average. Its competing phases and elements may have used one too. Put on one zero, their energies agreed within 0.13 meV per atom in nine of ten, but about one magnetic run in fifty ended in another state."}, "notes": ["A learned potential took the relaxation's first steps, and DFT finished it. No distortion of lower symmetry was looked for, except any that an order of spins or orbitals brings, so the crystal may be unstable against one.", "The values with spin–orbit coupling rest on a further run, with no atom moved. All the others leave it out.", "The hull is built from a list of measured and predicted phases of these elements, in the same method. Most of those were relaxed by a learned potential and then loosely by DFT, which in a few left the potential's cell as it was.", "In our tests the cohesive energies of 22 transition metals missed by 0.4 eV per atom on average, and a compound carries its elements' errors in proportion.", "A label such as I1 counts that element's sites, in the structure's order.", "The formation energy is relative to bcc Na, fcc Au, solid I₂ and O₂ molecules.", "A real form can lie above another if it is made at high pressure or temperature. DFT can also misrank two forms, as r²SCAN puts rutile above anatase, and hcp Co above bcc.", "In our tests on compounds of Rh, Ir, Pd, Pt or Au with oxygen or a halogen, the gap in r²SCAN was typically 30 to 50% narrower than HSE06's, which may itself be too wide."], "caution": "Some of these results are doubtful; see the notes after them.", "structure": {"cell": {"a": 5.56, "b": 7.022, "c": 8.223, "alpha": 106.17, "beta": 95.71, "gamma": 110.17}, "sites": [["Na", "1a", -0.0083, -0.007, 0.0094], ["Au", "1a", 0.2297, 0.0044, 0.464], ["I", "1a", 0.3263, 0.6311, 0.1607], ["I", "1a", 0.331, 0.7065, 0.6967], ["I", "1a", 0.6397, 0.3518, 0.8476], ["I", "1a", 0.708, 0.3058, 0.3309], ["O", "1a", 0.0369, 0.382, 0.0881], ["O", "1a", 0.089, 0.7833, 0.5749], ["O", "1a", 0.1112, 0.7863, 0.2296], ["O", "1a", 0.1803, 0.7228, 0.8811], ["O", "1a", 0.3134, 0.233, 0.691], ["O", "1a", 0.3508, 0.2209, 0.3452], ["O", "1a", 0.4657, 0.6452, 0.3725], ["O", "1a", 0.4893, 0.3127, 0.0283], ["O", "1a", 0.6051, 0.9645, 0.7715], ["O", "1a", 0.6492, 0.6214, 0.8821], ["O", "1a", 0.7081, 0.046, 0.221], ["O", "1a", 0.8456, 0.3395, 0.5509]], "relaxed_in": "r²SCAN", "before_relaxation": {"source": "a measured one from the Crystallography Open Database", "space_group": "P1", "cell": {"a": 5.479, "b": 7.044, "c": 8.195, "alpha": 105.84, "beta": 95.24, "gamma": 110.27}, "sites": [["Na", "1a", 0, 0, 0], ["Au", "1a", 0.2262, 0.0075, 0.4666], ["I", "1a", 0.3304, 0.6426, 0.163], ["I", "1a", 0.3308, 0.7058, 0.6929], ["I", "1a", 0.6357, 0.3481, 0.8476], ["I", "1a", 0.7108, 0.3087, 0.3332], ["O", "1a", 0.0434, 0.3948, 0.0896], ["O", "1a", 0.0874, 0.7807, 0.5696], ["O", "1a", 0.1154, 0.7956, 0.2296], ["O", "1a", 0.1804, 0.7221, 0.8799], ["O", "1a", 0.3084, 0.2278, 0.6962], ["O", "1a", 0.3504, 0.23, 0.3543], ["O", "1a", 0.4654, 0.647, 0.3733], ["O", "1a", 0.4854, 0.3058, 0.0291], ["O", "1a", 0.6094, 0.9618, 0.7627], ["O", "1a", 0.6484, 0.6165, 0.8816], ["O", "1a", 0.7084, 0.0494, 0.2204], ["O", "1a", 0.8514, 0.3403, 0.5501]]}}, "values": {"formation_energy_eV_per_atom": -0.431, "energy_above_hull_meV_per_atom": 7, "cohesive_energy_eV_per_atom": 2.85, "band_gap_eV": 2.57, "gap_is_direct": false, "least_direct_gap_eV": 2.59, "density_g_per_cm3": 5.4, "volume_Å3_per_atom": 15.7, "magnetic_order": "none", "formation_energy_with_spin_orbit_eV_per_atom": -0.423, "band_gap_with_spin_orbit_eV": 2.56, "least_direct_gap_with_spin_orbit_eV": 2.6, "dimensions_of_bonding": 3, "is_polar": true, "nearest_neighbours_Å": {"I–O": 1.8, "Au–O": 1.98, "Na–O": 2.49}, "neighbours": {"Na": "8 O at 2.49 to 2.90 Å", "Au": "4 O (2 at 1.98 and 2 at 1.99 Å) [AuO₄ square, angles 86 to 92°]", "I1, I2, I3 and I4": "3 O at 1.80 to 1.91 Å [IO₃ trigonal pyramid]", "O1, O4, O9, O10 and O11": "1 I at 1.80 to 1.82 Å and 1 Na at 2.49 to 2.67 Å", "O2 and O5": "1 I at 1.88 to 1.91 Å and 1 Au at 1.98 to 1.99 Å (I–O–Au 118 to 123°)", "O3 and O6": "1 I at 1.89 to 1.91 Å, 1 Au at 1.98 to 1.99 Å (I–O–Au 115 to 117°) and 1 Na at 2.78 to 2.90 Å", "O7 and O12": "1 I at 1.80 to 1.81 Å", "O8": "1 I at 1.82 Å and 1 Na at 2.86 Å"}, "shortest_distances_of_other_pairs_Å": {"Na–Au": 3.81}, "lowest_mixture_of_other_formulas": [{"formula": "NaI3O8", "space_group": "P-4", "share_of_atoms": 0.667, "formation_energy_eV_per_atom": -0.543, "structure_is_from": "the Materials Project"}, {"formula": "AuO(IO3)", "space_group": "Pnma", "share_of_atoms": 0.333, "formation_energy_eV_per_atom": -0.19, "structure_is_by_analogy": true}], "energy_above_that_mixture_meV_per_atom": -6}, "measured": ["Measured at an unlisted temperature: a = 5.479 Å, b = 7.044 Å, c = 8.195 Å, α = 105.84°, β = 95.24° and γ = 110.27° (Huang et al., Inorganic Chemistry, 2013; COD 4336340). The relaxed volume is 1.2% larger. In the measured cell, the relaxed fractional coordinates put every atom within 0.10 Å of its measured place.", "Measured: band gap 2.6 eV.", "Measured: volume 15.52 Å³/atom (293 K, diffraction)."], "notes_on_the_results": {"notes": ["Through its 8 O, Na shares an edge with 1 Au, and corners with 8 I. Through its 4 O, Au shares an edge with 1 Na, and corners with 4 I. Through its 3 O, each I shares corners with 2 Na and 1 Au.", "The crystal lies 7 meV per atom above another structure of this formula, a measured one (COD 4336341) in space group P2_1/c. That structure has a formation energy of −0.439 eV per atom and 15.2 Å³ per atom, and is listed with 36 atoms in its primitive cell. On its own mesh of k-points, that structure's gap is 2.5 eV in r²SCAN.", "No moments survive from a start with parallel spins.", "The band gap is indirect, from a point near k = (−0.36, 0.58, 0.29) to the zone-boundary point k = (0.5, 0, −0.5). The least direct gap lies at the zone-boundary point k = (0.5, 0, −0.5). Here k is in the reciprocal axes of the conventional cell."]}, "run_times": {"relaxation_and_ground_state": ["r²SCAN single point, 2 runs (18 atoms): 24 s (48 k-points, spin-polarised) and 24 s (140 k-points) on 16 vCPUs (AMD EPYC).", "r²SCAN single point (18 atoms, 36 k-points): 24 s on 4 vCPUs (AMD EPYC).", "r²SCAN relaxation (18 atoms, 48 k-points, 9 steps): 24 s on 16 vCPUs (AMD EPYC).", "r²SCAN single point with band energies, 3 runs (18 atoms, 48 k-points): from 18 s (bands at 30 k-points) to 23 s (bands at 75 k-points) on 16 vCPUs (AMD EPYC), summing to 64 s.", "r²SCAN+SOC single point with band energies (18 atoms, 36 k-points, bands at 13 k-points): 35 s on 16 vCPUs (AMD EPYC).", "Together these used 47 vCPU-minutes."]}}